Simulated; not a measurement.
{"formula": "Sc2MnCo5B2", "space_group": "P4/mbm", "property": "Bader charges", "method": {"name": "r²SCAN, with Bader's analysis of the density", "program": "our DFT code", "known_error": "In our tests on over 100 crystals, our DFT code's and VASP's mean charges of an element differed by 0.01 e in the median, and by about 0.3 e at most, in perchlorates, where our DFT code's match a calculation with all the electrons."}, "notes": ["Sites are numbered by element in the order of the structure's list, and are given only where an element's atoms differ by 0.05 e or more.", "A Bader charge is not an oxidation state: in a salt it's usually smaller, and in an alloy it also counts how the atoms share the space.", "Our own script averages the atoms' charges, and gives any maximum of the density on a bond between two like atoms of a non-metal or metalloid to those atoms.", "Electrons between the atoms, as in an electride, count as an atom's unless the density has a maximum there.", "The remaining notes are on the crystal's structure and ground state.", "r²SCAN puts the magnetic metals Cr, Fe and Co too low in energy beside many of their compounds, so one that has been made can seem unstable, most of all where that element is among its competing phases.", "r²SCAN can give a metal moments that are too large, or that the real one lacks, and can choose the wrong order."], "caution": "The crystal's structure or ground state is in some doubt; see the notes after the results.", "values": {"mean_charges_e": {"Sc": 1.54, "Mn": 0.37, "Co": -0.45, "B": -0.6}, "charges_of_unlike_sites_e": {"Co1": -0.29, "Co2": -0.49}, "mean_basin_volumes_Å3": {"Sc": 9.5, "Mn": 12.1, "Co": 12.8, "B": 8.5}}, "structure": {"cell": {"a": 8.73, "c": 2.945}, "sites": [["Sc", "4g", 0.1761, 0.6761, 0], ["Mn", "2a", 0, 0, 0], ["Co", "2c", 0, 0.5, 0.5], ["Co", "8j", 0.0684, 0.2227, 0.5], ["B", "4g", 0.3796, 0.8796, 0]], "relaxed_in": "r²SCAN", "starting_structure": "a guess, made by putting other elements into another crystal's structure, and relaxing or resizing it with learned potentials"}, "ground_state": {"method": "r²SCAN", "program": "our DFT code", "energy_above_hull_meV_per_atom": 11, "magnetic_order": "antiferromagnetic", "kind_of_order_is_decided_in_this_method": false}, "notes_on_the_results": {"notes": ["The remaining notes are on the crystal's structure and ground state.", "The magnetic order is undecided, since the lowest states are too close to rank with confidence.", "In its magnetic order, a distortion strains the crystal by up to 0.2%, which is averaged out in the structure that is given."]}, "run_times": {"this_property": ["Our DFT code, r²SCAN single point with Bader charges (20 atoms, 384 k-points, spin-polarised): 2.0 min on 16 vCPUs (AMD EPYC)."]}}